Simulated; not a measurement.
{"formula": "CsBi4F13", "space_group": "I-4", "property": "orbital make-up of the electronic states", "method": {"name": "r²SCAN, with Löwdin's projections of the states", "program": "our DFT code", "known_error": "In our tests on 61 crystals, our DFT code and VASP agreed within 0.05 eV on a centre and 1 point on a share nine times in ten, but another choice of orbitals often changes a share by 10 to 60% of itself, and typically moves a centre by 0.1 eV, or by 0.3 for an early metal's d and 0.7 for a metal's p."}, "notes": ["Our DFT code projects the states on free atoms' orbitals, made orthogonal by Löwdin's method, and our own script averages over energy, so counts and shares are approximate.", "A shell's centre is the mean energy of the middle 80% of its filled states, over all its element's atoms, and its marks are the means around their 10% and 90% points. Its count includes its share of the bonds, so a formally empty shell has one too.", "What a shell has below the lowest energy that is counted, as in the 2s bands of N, O and F, is left out, so its count can be short.", "Energies are from the valence-band top, and states are counted down to −12 eV, or −17 for Cs 5p and Bi 6s. A shell may have gaps between its marks, so its centre is a mean and needn't be a level. Weight in a distant band can pull a mark far out, and the centre too.", "The shares of the highest filled and the lowest empty state are means over any states that are degenerate with them. Those within 0.3 eV can differ, since a flatter band nearby can outweigh that state.", "The rest of the states lies in shells that aren't named, such as most elements' outer s, or in no orbital, as between the atoms. Most metals' empty p shells aren't projected on, so their neighbours' counts and shares take in part of that weight.", "The empty d shell of Cs isn't projected on, so the other atoms' shares take in part of that weight.", "These states are calculated without spin–orbit coupling, which would split Bi 6p and Cs 5p.", "The remaining notes are on the crystal's structure and ground state.", "Without spin–orbit coupling, the gap in r²SCAN of a compound of Pb, Bi or Po can be far wider than the real one, as it is in PbTe and Bi₂Te₃.", "With spin–orbit coupling a gap in r²SCAN is usually too narrow, so it needn't be nearer the real one than the gap without."], "values": {"filled_shells": {"Cs 5p": {"electrons_per_atom": 6.0, "centre_eV": -4.16, "lower_mark_eV": -4.7, "upper_mark_eV": -1.8}, "Bi 6s": {"electrons_per_atom": 1.8, "centre_eV": -6.78, "lower_mark_eV": -8.8, "upper_mark_eV": -0.3}, "Bi 6p": {"electrons_per_atom": 1.0, "centre_eV": -3.36, "lower_mark_eV": -4.3, "upper_mark_eV": -1.4}, "F 2p": {"electrons_per_atom": 5.6, "centre_eV": -2.13, "lower_mark_eV": -4.1, "upper_mark_eV": -0.9}}, "shares_within_0.3_eV_of_the_valence_band_top_percent": {"F 2p": 71, "Bi 6s": 24, "Bi 6p": 4, "the rest": 1}, "shares_within_0.3_eV_of_the_conduction_band_bottom_percent": {"Bi 6p": 75, "F 2p": 11, "Bi 6s": 1, "the rest": 13}, "shares_of_the_highest_filled_state_percent": {"F 2p": 69, "Bi 6s": 25, "Bi 6p": 4, "the rest": 1}, "shares_of_the_lowest_empty_state_percent": {"Bi 6p": 74, "F 2p": 11, "Bi 6s": 1, "the rest": 14}}, "structure": {"cell": {"a": 9.289, "c": 6.562}, "sites": [["Cs", "2a", 0, 0, 0], ["Bi", "8g", 0.0429, 0.3049, 0.5013], ["F", "2c", 0, 0.5, 0.25], ["F", "8g", 0.0588, 0.3595, 0.8926], ["F", "8g", 0.0942, 0.8536, 0.6472], ["F", "8g", 0.1171, 0.7528, 0.2769]], "relaxed_in": "r²SCAN", "starting_structure": "a guess, made by putting other elements into another crystal's structure, and relaxing or resizing it with learned potentials"}, "ground_state": {"method": "r²SCAN", "program": "our DFT code", "energy_above_hull_meV_per_atom": 12, "magnetic_order": "none"}, "notes_on_the_results": {"notes": ["The highest energy at which Cs 5p holds most of the states is −4.47 eV, and the next band begins 0.05 eV above that."]}, "run_times": {"this_property": ["Our DFT code, r²SCAN single point with density of states (18 atoms, 5×5×5 k-mesh, 11×11×11 k-mesh for the density of states): 2.0 min on 16 vCPUs (Intel Xeon)."]}}